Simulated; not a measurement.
{"formula": "KNiPO4·H2O", "space_group": "Pmn2_1", "property": "effective masses", "method": {"name": "r²SCAN+U without spin–orbit coupling or phonons, as the bare bands' conductivity masses, averaged over each edge's carriers at 300 K", "program": "The DFT code and BoltzTraP2 26.3.1"}, "notes": ["A carrier's mass is the harmonic mean over directions.", "The distance to the next band is the least at one k-point, among the states within 0.1 eV of the edge.", "The moments are held in their order, which a real crystal may have lost at 300 K. Another order, even of nearly the same energy, can halve or double a heavy mass.", "Values are capped at 50 mₑ. A heavier mass is only rough, and the interpolation's noise can make it far too light.", "These masses can depend strongly on the U, and with the same U two codes differed by a quarter in one of our tests. Real carriers in such a crystal may hop as small polarons, which are left out.", "The remaining notes are on the crystal's structure and ground state.", "In our tests on oxides of divalent Mn or Ni, the gap in r²SCAN with a U was mostly too narrow, by up to 1.8 eV.", "r²SCAN+U can choose the wrong magnetic order, or give one to a crystal that really has none."], "caution": "Some of these results are doubtful; see the notes after them.", "structure": {"cell": {"a": 5.544, "b": 8.208, "c": 4.723}, "sites": [["K", "2a", 0, 0.0459, 0], ["Ni", "2a", 0, 0.4837, 0.1341], ["H", "4b", 0.1403, 0.308, 0.5515], ["P", "2a", 0, 0.7104, 0.5596], ["O", "2a", 0, 0.2911, 0.4296], ["O", "2a", 0, 0.6814, 0.8792], ["O", "2a", 0, 0.8916, 0.4966], ["O", "4b", 0.2221, 0.6243, 0.4155]], "relaxed_in": "r²SCAN+U (U = 2.4 eV on Ni)", "starting_structure": "a calculated one from the Materials Project"}, "values": {"electron_mass_mₑ": "over 50", "electron_masses_by_direction_mₑ": {"along c": 23, "along a": "over 50", "along b": "over 50"}, "electron_density_of_states_mass_mₑ": 23, "effective_density_of_conduction_states_at_300_K_per_cm3": 2.7e+21, "distance_to_the_next_conduction_band_of_its_spin_eV": 0.0, "hole_mass_mₑ": 17, "hole_masses_by_direction_mₑ": {"along c": 6.4, "along a": 46, "along b": "over 50"}, "hole_density_of_states_mass_mₑ": 15, "effective_density_of_valence_states_at_300_K_per_cm3": 1.4e+21, "distance_to_the_next_valence_band_of_its_spin_eV": 0.0}, "ground_state": {"method": "r²SCAN+U", "program": "dft", "energy_above_hull_meV_per_atom": 0, "magnetic_order": "antiferromagnetic"}, "notes_on_the_results": {"notes": ["Electrons: 22.7 mₑ along c, 420 along a and 2200 along b, with a harmonic mean of 64. Their density-of-states mass, with all bands and valleys, is 22.7 mₑ. At the edge's own wavevector, the next band of its spin lies 0.27 eV higher. Among the states within 0.1 eV of the edge, that vertical distance falls to zero.", "Holes: 6.42 mₑ along c, 45.5 along a and 250 along b, with a harmonic mean of 16.5. Their density-of-states mass, with all bands and valleys, is 14.8 mₑ. At the edge's own wavevector, the next band of its spin lies 0.13 eV lower. Among the states within 0.1 eV of the edge, that vertical distance falls to zero.", "The magnetic cell is twice as large as the crystal's primitive cell. That folds the bands, so the next band can be the same one, brought from another wavevector."], "on_the_method": {"known_error": "We have no test on magnets or on bands as narrow as its electrons' and holes', whose masses depend strongly on the functional and the U, and whose real carriers often hop as small polarons."}}, "run_times": {"this_property": ["r²SCAN+U single point with band energies, 6 runs (40 atoms, 96 k-points, spin-polarised): from 45 s (bands at 2 k-points) to 5.4 min (bands at 320 k-points) on 16 vCPUs (AMD EPYC), summing to 18 min.", "BoltzTraP2, band interpolation and Boltzmann transport (40 atoms, 20 bands, 335 irreducible k-points): 6 s on 4 vCPUs (AMD EPYC).", "Together these used 4.9 vCPU-hours."]}}